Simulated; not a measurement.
{"material": "amorphous SiO₂/largely crystalline HfO₂ with an oxide layer of 50% Ac and 50% Ce, at 3.6×10¹⁴ cations/cm²", "family": "thinner and thicker dipole layers between amorphous silica and largely crystalline hafnia", "design": {"dopant": "Ce", "codopant": "Ac", "share": 50, "cations": 4}, "added_cations_1e14_per_cm2": {"Ac": 1.81, "Ce": 1.81}, "method": "Learned potentials made this structure. NEP89 quenched the two films, and PET-MAD relaxed them, and then, with every mass set to 25 u, melted the middle of the stack at 5000 K, held it at 3200 K for 4.5 ps, cooled it to 1400 K in 9 ps and then to 100 K, and relaxed it. r²SCAN at 500 eV (PAW, Γ point, dipole correction) then relaxed it for up to 12 steps, towards 0.12 eV/Å. Atoms tagged 0 stayed where the potentials put them, and those tagged 2 moved as one body. The undoped stacks' and crystalline oxides' values were calculated beforehand in the DFT code, with the same PAW files. A threshold shift is the vacuum step of a blank, which is the same stack with a layer of HfO₂, less this stack's. The blank's layer has as many cations as this one. What HSE06 adds to the blank is taken from a blank with eight. No cell was tested for whether bonds still join the silica to the hafnia.", "check_against_measurements": "At this dose the method failed its check. With La, Al and Y, mean shifts from the blank were 0.165 V off, where predicting no shift gives 0.166, though the three came out in the measured order. From the stack with no layer, which wasn't the check's zero, they were 0.05 V off. The measured values were interpolated or scaled from other doses, and the other elements and quantities are unchecked at this one. No measured shift was compared for Ac. No measured shift was compared for Ce.", "limits": "There is no silicon channel, gate metal or fixed charge, and the layer was put at the interface by hand. The potentials have no explicit long-range electrostatics. PET-MAD's energies favour large dipoles more than r²SCAN's do, so it probably exaggerates differences between layers. The slab's free faces can set its gap. The melt's height is fixed by an assumed volume for each oxide, which the added thickness mostly repeats.", "note": "This is one small glass. Its step scatters from glass to glass by 0.6 to 1.2 V, depending on the layer, so only the mean of many is a prediction. A state's shares are as the DFT code divides it among the atoms, and another division would give other shares.", "zero_of_the_shifts": "The blank only adds HfO₂ to HfO₂, which should shift nothing, yet its vacuum step lies 0.21 ± 0.05 V from that of the stack with no layer, for an unknown cause. So the zero of these shifts is unsure by about that much, and those from the blank were mostly more negative than the measured ones.", "threshold_shift_of_all_cells_V": {"mean": -0.385, "standard_error": 0.079, "cells": 124, "mean_from_the_stack_with_no_layer": -0.179}, "r2SCAN": {"vacuum_step_hafnia_less_silica_eV": -0.924, "slab_gap_eV": 1.063, "highest_filled_state_shares": {"O": 0.94, "Si": 0.0, "Hf": 0.05, "Ce": 0.0, "Ac": 0.0}, "lowest_empty_state_shares": {"O": 0.04, "Si": 0.0, "Hf": 0.0, "Ce": 0.95, "Ac": 0.0}, "threshold_shift_V": -0.691, "largest_force_left_eV_per_angstrom": 0.105, "dopants": {"Ac": {"effective_coordination_number": 5.65, "oxygen_bond_angstrom": 2.601, "share_of_its_oxygens_on_Si": 0.27, "share_of_its_oxygens_on_Hf": 0.82}, "Ce": {"effective_coordination_number": 4.34, "oxygen_bond_angstrom": 2.195, "share_of_its_oxygens_on_Si": 0.4, "share_of_its_oxygens_on_Hf": 0.6}}, "Si_O_Si_bridges": 43, "oxygens_on_one_Si": 10, "O_O_bonds": 0}, "structure_from_the_learned_potentials": {"cell_angstrom": [10.5, 10.5, 28.0], "elements": "O O Si O O O O Si O O O Si O O O Si O Si Si O O O O O O O Si O Si Si O O O Si O O Si O Si O Si O O O O Si O O Si O Si O O O O Si O O Si O O Si Si O O Si Si O Si Si O O O O Hf O O O O O O O O O Hf Hf O Hf Hf O O Hf O Hf O O O Hf O Hf Hf O O O O O O Hf Hf O O O Hf Hf O O Hf O Hf O O Hf O O O Hf O O O O Hf Hf O Hf O O O Hf O O O O Hf Hf O O O Ce Ac O O O Ac Ce O", "tags": "10001001100001100100101100100110101011111001100111110011100001001111001122121112221222121112211211212121222122111212121122221221111222112111212111111111111", "positions_angstrom": [[6.305, 9.048, 9.847], [10.329, 9.98, 5.408], [3.38, 1.358, 6.111], [6.757, 5.049, 8.304], [0.688, 9.126, 9.843], [6.169, 8.656, 5.607], [4.841, 9.188, 7.79], [3.449, 9.284, 11.788], [3.672, 2.022, 10.612], [3.032, 5.545, 5.182], [8.821, 7.913, 5.484], [7.364, 7.682, 6.151], [7.902, 3.769, 6.336], [8.249, 7.647, 10.503], [3.876, 2.798, 13.189], [0.332, 0.782, 6.226], [10.494, 8.426, 7.516], [4.311, 2.055, 9.086], [10.331, 9.633, 8.605], [9.469, 2.91, 8.332], [9.31, 4.56, 10.666], [4.723, 3.605, 8.932], [5.309, 5.981, 10.211], [5.447, 0.891, 9.204], [10.488, 4.592, 6.628], [1.016, 7.548, 5.217], [10.134, 3.6, 9.677], [3.54, 8.05, 5.845], [9.413, 3.357, 6.771], [4.1, 6.468, 11.212], [5.463, 4.815, 14.313], [0.295, 0.471, 7.829], [0.265, 2.406, 10.593], [10.304, 8.426, 5.886], [4.311, 7.902, 12.031], [1.853, 0.997, 5.79], [0.408, 9.492, 12.945], [7.311, 9.135, 12.84], [4.337, 1.738, 12.065], [8.453, 1.815, 11.645], [4.068, 4.404, 13.587], [9.912, 2.078, 5.904], [6.963, 6.157, 5.847], [6.663, 3.627, 10.57], [0.814, 4.673, 9.116], [3.625, 4.202, 5.949], [1.872, 6.428, 7.348], [1.901, 9.046, 12.305], [7.691, 8.524, 9.222], [3.712, 9.596, 10.191], [5.86, 4.594, 9.561], [0.172, 0.524, 12.478], [3.558, 1.579, 7.718], [3.666, 2.724, 5.259], [5.976, 1.77, 12.25], [5.029, 9.813, 9.255], [4.047, 0.169, 12.491], [4.324, 0.111, 5.644], [2.386, 6.914, 5.864], [5.187, 4.408, 6.316], [7.48, 7.823, 7.75], [8.237, 8.038, 12.166], [4.714, 9.126, 6.188], [2.556, 3.998, 7.172], [9.852, 8.488, 12.179], [10.053, 1.92, 11.992], [7.192, 2.827, 11.874], [3.918, 9.404, 14.83], [6.7, 4.818, 6.693], [1.29, 4.928, 7.584], [8.063, 6.578, 12.911], [8.744, 9.739, 8.978], [6.456, 5.638, 22.753], [1.206, 8.392, 20.993], [1.086, 0.553, 18.613], [1.198, 5.664, 20.801], [6.792, 7.442, 15.582], [1.848, 7.528, 15.933], [5.147, 9.916, 16.991], [4.71, 8.394, 20.981], [4.709, 0.418, 20.796], [6.457, 0.388, 22.749], [9.795, 4.476, 19.096], [2.954, 5.639, 22.747], [9.959, 9.512, 21.29], [8.204, 1.675, 22.386], [1.336, 9.956, 16.927], [8.205, 6.924, 22.383], [3.176, 8.999, 16.536], [2.814, 4.8, 14.469], [1.008, 4.542, 16.651], [4.706, 1.676, 22.38], [4.705, 3.142, 20.99], [4.874, 0.566, 18.658], [6.476, 9.627, 19.151], [9.956, 8.076, 22.818], [6.341, 4.342, 19.038], [8.075, 5.558, 18.581], [6.454, 8.079, 22.805], [4.475, 5.781, 18.655], [4.706, 6.928, 22.374], [7.544, 4.71, 16.705], [6.454, 2.829, 22.814], [4.381, 7.51, 17.326], [1.202, 3.139, 20.99], [9.953, 5.634, 22.753], [8.212, 8.388, 20.992], [9.473, 4.922, 12.742], [9.951, 4.258, 21.283], [9.953, 2.827, 22.81], [6.688, 1.687, 18.543], [7.002, 2.169, 15.772], [5.964, 3.149, 17.221], [2.953, 4.26, 21.283], [3.007, 10.115, 18.941], [2.959, 8.078, 22.804], [2.572, 5.689, 16.207], [9.959, 0.386, 22.762], [7.194, 5.679, 14.799], [3.222, 4.18, 19.318], [2.954, 2.828, 22.81], [2.959, 9.511, 21.279], [8.212, 0.413, 20.805], [4.707, 5.664, 20.797], [9.97, 9.768, 19.134], [1.204, 1.675, 22.382], [2.96, 0.387, 22.747], [1.485, 2.404, 18.338], [3.982, 5.214, 12.195], [6.436, 6.824, 18.732], [8.234, 0.342, 18.572], [6.456, 4.26, 21.284], [8.202, 3.135, 20.99], [1.203, 6.926, 22.382], [9.634, 1.424, 17.686], [9.029, 7.064, 17.6], [8.203, 5.663, 20.801], [1.314, 4.366, 18.644], [4.371, 2.002, 17.446], [4.495, 4.776, 16.937], [1.202, 0.417, 20.801], [7.998, 9.634, 16.919], [6.463, 9.511, 21.279], [6.397, 8.291, 17.407], [9.186, 5.141, 14.73], [0.078, 9.317, 14.502], [2.431, 6.117, 18.214], [0.694, 7.058, 10.527], [9.434, 2.97, 15.828], [2.76, 6.706, 10.354], [0.556, 6.028, 12.258], [7.606, 3.893, 12.995], [6.05, 10.337, 14.506], [10.155, 8.501, 16.509], [10.226, 3.018, 13.188]]}, "structure_after_r2SCAN": {"cell_angstrom": [10.5, 10.5, 28.0], "elements": "O O Si O O O O Si O O O Si O O O Si O Si Si O O O O O O O Si O Si Si O O O Si O O Si O Si O Si O O O O Si O O Si O Si O O O O Si O O Si O O Si Si O O Si Si O Si Si O O O O Hf O O O O O O O O O Hf Hf O Hf Hf O O Hf O Hf O O O Hf O Hf Hf O O O O O O Hf Hf O O O Hf Hf O O Hf O Hf O O Hf O O O Hf O O O O Hf Hf O Hf O O O Hf O O O O Hf Hf O O O Ce Ac O O O Ac Ce O", "tags": "10001001100001100100101100100110101011111001100111110011100001001111001122121112221222121112211211212121222122111212121122221221111222112111212111111111111", "positions_angstrom": [[6.333, 9.042, 9.853], [10.329, 9.98, 5.408], [3.38, 1.358, 6.111], [6.757, 5.049, 8.304], [0.733, 9.114, 9.805], [6.169, 8.656, 5.607], [4.841, 9.188, 7.79], [3.463, 9.193, 11.765], [3.658, 1.938, 10.559], [3.032, 5.545, 5.182], [8.821, 7.913, 5.484], [7.364, 7.682, 6.151], [7.902, 3.769, 6.336], [8.269, 7.498, 10.376], [3.775, 2.686, 13.082], [0.332, 0.782, 6.226], [10.494, 8.426, 7.516], [4.332, 2.041, 9.069], [10.331, 9.633, 8.605], [9.469, 2.91, 8.332], [9.358, 4.45, 10.674], [4.723, 3.605, 8.932], [5.351, 6.013, 10.147], [5.475, 0.878, 9.173], [10.488, 4.592, 6.628], [1.016, 7.548, 5.217], [10.183, 3.532, 9.664], [3.54, 8.05, 5.845], [9.413, 3.357, 6.771], [4.075, 6.412, 11.083], [5.464, 4.629, 13.964], [0.295, 0.471, 7.829], [0.319, 2.287, 10.502], [10.304, 8.426, 5.886], [4.282, 7.784, 11.986], [1.853, 0.997, 5.79], [0.398, 9.328, 12.817], [7.379, 8.904, 12.703], [4.341, 1.645, 12.003], [8.472, 1.747, 11.522], [4.023, 4.298, 13.326], [9.912, 2.078, 5.904], [6.963, 6.157, 5.847], [6.682, 3.663, 10.602], [0.836, 4.635, 9.108], [3.625, 4.202, 5.949], [1.872, 6.428, 7.348], [1.907, 8.948, 12.221], [7.7, 8.5, 9.214], [3.739, 9.544, 10.175], [5.872, 4.59, 9.565], [0.109, 0.351, 12.359], [3.558, 1.579, 7.718], [3.666, 2.724, 5.259], [5.976, 1.74, 12.174], [5.055, 9.798, 9.256], [4.085, 0.078, 12.447], [4.324, 0.111, 5.644], [2.386, 6.914, 5.864], [5.187, 4.408, 6.316], [7.48, 7.823, 7.75], [8.298, 7.81, 12.044], [4.714, 9.126, 6.188], [2.556, 3.998, 7.172], [9.903, 8.302, 12.007], [10.074, 1.781, 11.877], [7.228, 2.761, 11.834], [3.766, 9.162, 14.636], [6.7, 4.818, 6.693], [1.29, 4.928, 7.584], [8.228, 6.34, 12.756], [8.758, 9.722, 9.007], [6.521, 4.983, 22.43], [1.271, 7.737, 20.67], [1.066, 0.126, 18.301], [1.262, 5.009, 20.478], [6.858, 7.0, 15.282], [1.758, 7.194, 15.86], [5.226, 9.353, 16.722], [4.775, 7.739, 20.658], [4.773, -0.236, 20.473], [6.521, -0.267, 22.426], [9.846, 3.913, 18.719], [3.018, 4.984, 22.424], [10.023, 8.857, 20.967], [8.269, 1.02, 22.063], [1.302, 9.594, 16.632], [8.27, 6.269, 22.06], [3.169, 8.661, 16.343], [2.809, 4.815, 14.202], [1.181, 4.263, 16.401], [4.771, 1.022, 22.056], [4.769, 2.487, 20.667], [4.958, 0.019, 18.358], [6.535, 9.036, 18.854], [10.02, 7.422, 22.495], [6.417, 3.763, 18.762], [8.111, 5.027, 18.303], [6.518, 7.424, 22.482], [4.573, 5.197, 18.386], [4.77, 6.274, 22.051], [7.614, 4.19, 16.431], [6.518, 2.174, 22.491], [4.36, 6.942, 16.863], [1.266, 2.484, 20.667], [10.018, 4.98, 22.43], [8.277, 7.734, 20.67], [9.71, 4.802, 12.71], [10.016, 3.604, 20.96], [10.017, 2.172, 22.488], [6.741, 1.13, 18.274], [6.992, 1.668, 15.482], [6.015, 2.606, 16.937], [3.017, 3.605, 20.96], [3.055, 9.607, 18.523], [3.024, 7.423, 22.481], [2.756, 5.475, 16.032], [10.024, -0.269, 22.439], [7.279, 5.227, 14.573], [3.29, 3.546, 18.986], [3.018, 2.173, 22.487], [3.024, 8.856, 20.956], [8.276, -0.242, 20.482], [4.772, 5.009, 20.474], [10.032, 9.174, 18.789], [1.269, 1.02, 22.059], [3.025, -0.268, 22.424], [1.41, 1.978, 17.857], [3.883, 5.043, 11.897], [6.423, 6.257, 18.424], [8.266, -0.22, 18.309], [6.521, 3.605, 20.961], [8.267, 2.48, 20.667], [1.268, 6.271, 22.059], [9.657, 0.871, 17.46], [8.967, 6.595, 17.396], [8.268, 5.008, 20.478], [1.411, 3.933, 18.354], [4.442, 1.424, 17.115], [4.604, 4.24, 16.654], [1.266, -0.238, 20.478], [8.052, 9.103, 16.644], [6.527, 8.856, 20.956], [6.439, 7.728, 17.087], [9.368, 4.96, 14.655], [0.016, 9.063, 14.343], [2.58, 5.668, 18.098], [0.73, 7.026, 10.402], [9.743, 2.711, 15.774], [2.783, 6.728, 10.172], [0.719, 5.946, 12.107], [7.754, 3.728, 13.008], [6.051, 10.083, 14.371], [10.152, 8.079, 16.302], [10.343, 2.845, 13.08]]}, "run_times": ["melt and quench of 2 cells with the learned potential PET-MAD, 64 runs (155 atoms): 1,849 to 4,348 s each on 4 vCPUs (AMD EPYC, Intel Xeon).", "r²SCAN relaxation, 128 runs (155 atoms): 403 to 8,822 s each on 16 vCPUs (AMD EPYC, Intel Xeon).", "HSE06 single point, 4 runs (155 atoms): 722 to 1,228 s each on 16 vCPUs (AMD EPYC, Intel Xeon)."]}